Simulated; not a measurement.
{"formula": "LiFeO2", "space_group": "I4_1/amd", "property": "magnetocrystalline anisotropy and orbital moments", "method": {"name": "r²SCAN with spin–orbit coupling, in the projected form, by second variation", "program": "dft", "known_error": "On insulators with first-row d³ or high-spin d⁵ ions in our tests, it missed the measured anisotropy by up to 0.35 meV per magnetic atom. On eight of those in the DFT code, second variation missed by up to 0.13 meV, which was half of that crystal's measured value, and gave the wrong sign for one with a tiny anisotropy. r²SCAN has no unique form for spins that can tilt. On 60 random magnets with small cells, in the DFT code but with older PAW data and coarser k-meshes, the spin–orbit part in its multicollinear form, which we trust less, differed from the projected form's by a median of 21%, and had the other sign for 6. In the projected form, second variation came within 10% of self-consistent runs for 56 of the 58 of those that had both."}, "notes": ["In the calculated order, spins are opposed in half of the Fe–Fe pairs at 2.98 Å and in all at 4.05 Å. The real crystal's pattern can be another.", "The anisotropy is for 0 K, and includes the dipolar energy. We haven't tested the orbital moments against measurements.", "The remaining notes are on the crystal's structure and ground state.", "In our tests on oxides, the gap in r²SCAN with a U missed measured ones by 0.5 eV on average, and was about as often too wide as too narrow.", "r²SCAN+U can choose the wrong magnetic order, or give one to a crystal that really has none."], "structure": {"origin_choice": 2, "cell": {"a": 4.05, "c": 8.733}, "sites": [["Li", "4a", 0, 0.75, 0.125], ["Fe", "4b", 0, 0.25, 0.375], ["O", "8e", 0, 0.25, 0.1433]], "relaxed_in": "r²SCAN+U (U = 2.5 eV on Fe)", "starting_structure": "a calculated one from the Materials Project"}, "values": {"anisotropy_constant_MJ_per_m3": 0.78, "anisotropy_energy_meV_per_magnetic_atom": 0.17, "easy_axis": "[112]", "direction_is_clear_of_the_known_error": false, "orbital_moments_μB": {"spins along [112]": {"Fe": 0.018}, "spins along [1 1 −0.21]": {"Fe": 0.017}}}, "ground_state": {"method": "r²SCAN+U", "program": "dft", "energy_above_hull_meV_per_atom": 0, "magnetic_order": "antiferromagnetic"}, "notes_on_the_results": {"notes": ["Spin–orbit coupling is added to the collinear state by second variation. In r²SCAN the spin moments within atomic spheres are Fe ±3.85, O ±0.11 μB. This calculation leaves out the U, so its moments and gap differ from the ground state's. Without spin–orbit coupling, and on a rough k-mesh, the gap is about 1.6 eV.", "The easiest direction comes out as [112]. Spins along [1 1 −0.21] cost 0.174 meV per magnetic atom more, and along [1 −1 0], the hardest, 0.177. The barrier between the first two is K = 0.78 MJ/m³. In our tests on insulators semilocal functionals have missed by as much as this K, so which direction is easiest is in some doubt. The order has less symmetry than the crystal, and this is for the domain whose spins are reversed by the shortest step along [1 −1 1] and kept by that along [111].", "In meV per magnetic atom, the energy along [1 1 −0.21] less that along [112] is made of +0.073 from spin–orbit coupling in second variation and +0.101 from the dipolar fields between the atoms (without a sample's shape). Half the change in each element's spin–orbit energy is Li +0.000, Fe +0.076, O −0.001. That splits what two elements cause together equally between them, and would add up to the first part if second order were exact.", "Orbital moments are means over a site's atoms, projected on orthogonalised (Löwdin) atomic orbitals, in second variation, and positive where parallel to the atom's spin.", "The dipolar part is summed over the spin density of the run without spin–orbit coupling. It leaves out each atom's field on itself, taking an atom to be all the points that lie nearest to it. With touching spheres as the atoms, it would be +0.100 meV per magnetic atom, in place of +0.101.", "In its projected form, r²SCAN sees the spin density only along the direction that is being tested, so a tilt of the spins away from that direction has no exchange field.", "The finest k-mesh has 576 points, with a smearing of 0.05 eV. The directions are compared by their free energies at that smearing. The PAW data and the cutoff, of 594 eV, are the defaults of the DFT code."]}, "run_times": {"this_property": ["r²SCAN single point (16 atoms, 72 k-points, spin-polarised): 14 s on 4 vCPUs (Intel Xeon).", "NumPy and SciPy, dipolar sum over the spin density: 10 s on 4 vCPUs (Intel Xeon).", "r²SCAN single point with force-theorem magnetic anisotropy, continued from the converged state (16 atoms, 72 k-points, 576-point k-mesh for the non-self-consistent bands, spin-polarised): 3.4 min on 4 vCPUs (Intel Xeon).", "Together these used 15 vCPU-minutes."]}}